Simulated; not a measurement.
{"formula": "LiN2HO6", "space_group": "C2/c", "property": "effective masses", "method": {"name": "r²SCAN without spin–orbit coupling or phonons, as the bare bands' conductivity masses, averaged over each edge's carriers at 300 K", "program": "The DFT code and BoltzTraP2 26.3.1"}, "notes": ["A carrier's mass is the harmonic mean over directions.", "The distance to the next band is the least at one k-point, among the states within 0.1 eV of the edge.", "Coordinates of k are in the reciprocal axes of the conventional cell.", "The remaining notes are on the crystal's structure and ground state.", "The gap in r²SCAN is typically 20 to 30% too narrow, by our tests."], "caution": "Some of these results are doubtful; see the notes after them.", "values": {"electron_mass_mₑ": 6.5, "electron_masses_by_direction_mₑ": {"at 8° from the normal to the bc plane": 4.7, "along b": 6.6, "at 8° from c": 10}, "electron_density_of_states_mass_mₑ": 6.8, "effective_density_of_conduction_states_at_300_K_per_cm3": 4.5e+20, "conduction_bottom_at": "zone-boundary point k = (0, 1, 0)", "distance_to_the_next_conduction_band_eV": 0.14, "hole_mass_mₑ": 5.9, "hole_masses_by_direction_mₑ": {"at 2° from a": 3.1, "along b": 6.2, "at 2° from the normal to the ab plane": 33}, "hole_density_of_states_mass_mₑ": 7.0, "effective_density_of_valence_states_at_300_K_per_cm3": 4.6e+20, "valence_top_at": "zone-boundary point k = (0, 1, 0)", "distance_to_the_next_valence_band_eV": 0.0}, "structure": {"cell": {"a": 8.861, "b": 8.869, "c": 5.98, "beta": 112.05}, "sites": [["Li", "4e", 0, 0.196, 0.25], ["N", "8f", 0.22, 0.0941, 0.7655], ["H", "4e", 0, 0.8205, 0.25], ["O", "8f", 0.1028, 0.1933, 0.6643], ["O", "8f", 0.1403, 0.3666, 0.1903], ["O", "8f", 0.1822, 0.0326, 0.3079]], "relaxed_in": "r²SCAN", "starting_structure": "a calculated one from the Alexandria database"}, "ground_state": {"method": "r²SCAN", "program": "dft", "energy_above_hull_meV_per_atom": 56, "magnetic_order": "none"}, "notes_on_the_results": {"notes": ["The remaining notes are on the crystal's structure and ground state.", "Started from a learned potential's guess instead, DFT relaxes the crystal into another form, with space group C2/c and 11.17 Å³ per atom, which is 7 meV per atom lower, and which the energy above the hull doesn't count."], "on_the_method": {"known_error": "We have no test on bands as narrow as its electrons' and holes', whose masses depend strongly on the functional, and whose real carriers often hop as small polarons."}}, "run_times": {"this_property": ["r²SCAN single point with band energies, 4 runs (20 atoms, 45 k-points): from 4 s (bands at 72 k-points) to 17 s (bands at 276 k-points) on 16 vCPUs, summing to 43 s.", "r²SCAN single point with band energies (20 atoms, 45 k-points, bands at 19 k-points): 11 s on 4 vCPUs (Intel Xeon).", "BoltzTraP2, band interpolation and Boltzmann transport (20 atoms, 7 bands, 343 irreducible k-points): 5 s on 4 vCPUs (AMD EPYC).", "Together these used 13 vCPU-minutes."]}}